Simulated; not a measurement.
{"what": "Decomposition of TiF4 in the gas", "formula": "TiF4", "about": "The first step by which one uncharged molecule falls into two, in the gas, which competes with atomic layer deposition. Routes of several steps, chains of radicals, reactions between molecules and those on surfaces weren't searched, and any of them can be far faster. The molecule is a precursor, a co-reactant or a possible by-product of a cycle that deposits a conductor, and may never have been made. Formulas show which atoms are joined, and no multiple bonds.", "method": {"program": "The DFT code, in Gaussian basis sets, with all electrons and scalar relativity (X2C), but for the values that are marked as in plane waves.", "search": "The learned potential OrbMol-v2 searched each species' shapes, conformers and spins. It also ranked the breaking of every bond outside a ring, and the usual eliminations, in which an atom or group moves through a ring of up to six to another that then leaves. It sought the saddles of up to six with low products. DFT followed the loss of each ligand from a metal, and what the potential found likeliest of the rest. Retro-ene steps, those that break two bonds of a ring, and most within one alkyl group weren't searched.", "structures": "The lowest few forms of each low spin, and the saddles, were relaxed in PBE0-D3(BJ), which also gave the harmonic vibrations. That used x2c-TZVPPall on C and H, and the energies' basis on other atoms.", "energies": "Single points on those structures, each with a search for lower electronic states, in x2c-TZVPPall (quadruple zeta from K on) with added diffuse functions, and with no counterpoise correction. Open shells are unrestricted, and so is a singlet where that lowers it. Each species has the spin that is lowest in ωB97M-V, which is the main method, and a saddle has the molecule's. ωB97M(2) is a double hybrid, which can fail badly for a partly filled d shell.", "CCSD(T)": "On restricted Hartree–Fock orbitals, in x2c-TZVPPall, plus MP2's change on going to x2c-QZVPPall with added diffuse functions. Hf to Hg instead have cc-pwCVTZ-PP and cc-pwCVQZ-PP, with core potentials. The valence is correlated, with any shells just under it. It isn't extrapolated to a complete basis.", "plane_waves": "Four functionals that are used on metals' surfaces are shown for comparison, and enter no rate. They are PAW single points on the same structures and spins, with 10 Å or more between periodic images, and cutoffs centred on 510 or 570 eV. RPBE has no dispersion, and optB88-vdW is close kin to rev-vdW-DF2, so their agreement shows little.", "thermal_terms": "An ideal gas of rigid rotors with unscaled harmonic vibrations, in one conformer. The entropy of modes under about 100 cm⁻¹ is damped by Grimme's formula. All the methods share these terms, and the spin–orbit shift.", "charges_and_bond_orders": "Intrinsic charges come from the DFT code's own form of intrinsic atomic orbitals, and bond orders are Wiberg–Mayer indices in similar orbitals.", "rates": "A channel with a saddle has transition-state theory's rate, with no tunnelling. One without is a rough ceiling, as no path was calculated: the equilibrium constant, times the rate at which its products would rejoin at every collision of hard spheres 5 Å across. That ceiling and kT/h cap every channel. A barrier to rejoining, a change of spin or the need to line up can make the real rate lower by powers of ten. Each is then slowed to 100 Pa of N2 by Lindemann and Hinshelwood's formula, with strong collisions and harmonic states. They're forward rates alone, and an error of 10 kJ/mol changes one 8-fold at 300 °C. The shared entropies' error can be tenfold too, and isn't in the spread."}, "check_against_measurements": "On 30 measured transition metals' bond enthalpies (nearly all to F, Cl or methyl, and none of them to Zr or Hf), ωB97M-V is off by a mean of 18 kJ/mol (4.8%), and passes the marks that were set beforehand. On 19 measured enthalpies of splitting dimers (halides of Li, Na, K, Al, Ga, In, Sn and Fe, and Al2Me6), ωB97M-V is off by a mean of 5 kJ/mol (3.1%), and passes the marks that were set beforehand. Its cases on iron's chlorides hadn't all given a value. Against 5 measured rates of silanes' and aluminium alkyls' eliminations at high pressure, the rates were off by a mean factor of 18.1 in ωB97M-V, 19.8 in PBE0-D3(BJ) and 86.0 in r²SCAN-D4. As free-energy barriers, in ωB97M-V, 8 differences between them of over 0.2 eV (0.68 on average) were 29% off, and 100% had the right sign. So ωB97M-V missed our pass mark (tenfold, with differences under 50% off and 85% right in sign). No transition metal's rate was checked, nor the slowing at low pressure.", "searched": {"starts_of_the_molecule": 20, "channels_ranked_by_the_learned_potential": 2, "saddles_sought": 0, "saddles_that_it_found": 0}, "channels": [{"reaction": "TiF4 → TiF3 + F", "how": "a ligand leaves the metal", "products_less_the_molecule": {"enthalpy_at_298_K_kJ_per_mol": {"ωB97M-V": 541.7, "PBE0-D3(BJ)": 543.2, "r²SCAN-D4": 584.0, "ωB97M(2)": 553.0, "CCSD(T)": 552.2}, "agreement": "They agree on its sign, and span 42 kJ/mol, or 8% of ωB97M-V's.", "the_same_in_plane_waves": {"rev-vdW-DF2": 608.6, "r²SCAN+rVV10": 586.4, "optB88-vdW": 600.7, "RPBE": 568.6}, "spin–orbit_shift_within_those_kJ_per_mol (only degenerate radicals' and atoms' first-order lowering)": -1.7, "PBE0-D3(BJ)_entropy_at_298_K_and_1_bar_J_per_mol_K": 153}, "ceiling_on_the_forward_rate_at_300_°C": {"log10_per_s_in_100_Pa_of_N2": {"ωB97M-V": -32.2, "PBE0-D3(BJ)": -32.3, "r²SCAN-D4": -35.9, "ωB97M(2)": -33.2, "CCSD(T)": -33.1}, "in_ωB97M-V": {"at_high_pressure": {"log10_per_s": -31.4, "Arrhenius_energy_kJ_per_mol": 539, "log10_of_the_prefactor_per_s": 17.7}, "log10_of_the_share_of_10_Pa_of_this_reactant_that_this_step_alone_would_split_at_equilibrium": -18.7}}}], "oligomers": {"Ti2F8 → 2 TiF4": {"enthalpy_at_298_K_kJ_per_mol": {"ωB97M-V": 33.1, "PBE0-D3(BJ)": 23.9, "r²SCAN-D4": 37.1, "ωB97M(2)": 37.6, "CCSD(T)": 47.5}, "agreement": "They agree on its sign, and span 24 kJ/mol, or 71% of ωB97M-V's.", "the_same_in_plane_waves": {"rev-vdW-DF2": 15.9, "r²SCAN+rVV10": 41.6, "optB88-vdW": 22.1, "RPBE": -22.9}, "PBE0-D3(BJ)_entropy_at_298_K_and_1_bar_J_per_mol_K": 146}, "log10_of_the_share_of_formula_units_that_are_single_in_10_Pa": {"100 °C": {"ωB97M-V": 0.0, "PBE0-D3(BJ)": 0.0, "r²SCAN-D4": 0.0, "ωB97M(2)": 0.0, "CCSD(T)": 0.0}, "200 °C": {"ωB97M-V": 0.0, "PBE0-D3(BJ)": 0.0, "r²SCAN-D4": 0.0, "ωB97M(2)": 0.0, "CCSD(T)": 0.0}, "300 °C": {"ωB97M-V": 0.0, "PBE0-D3(BJ)": 0.0, "r²SCAN-D4": 0.0, "ωB97M(2)": 0.0, "CCSD(T)": 0.0}, "400 °C": {"ωB97M-V": 0.0, "PBE0-D3(BJ)": 0.0, "r²SCAN-D4": 0.0, "ωB97M(2)": 0.0, "CCSD(T)": 0.0}}}, "these_channels_together": {"conditions": "10 Pa of the vapour in 100 Pa of N2. In ωB97M-V at 300 °C the fastest is TiF4 → TiF3 + F, which has only a ceiling. Each channel is weighted by the share of the formula units that are in its reactant.", "fastest_of_them_at_300_°C": "the same in every method", "log10_of_the_ceiling_on_the_forward_rate_per_s": {"100 °C": {"ωB97M-V": -58.0, "PBE0-D3(BJ)": -58.2, "r²SCAN-D4": -63.9, "ωB97M(2)": -59.6, "CCSD(T)": -59.5}, "200 °C": {"ωB97M-V": -42.3, "PBE0-D3(BJ)": -42.4, "r²SCAN-D4": -46.8, "ωB97M(2)": -43.5, "CCSD(T)": -43.4}, "300 °C": {"ωB97M-V": -32.2, "PBE0-D3(BJ)": -32.3, "r²SCAN-D4": -35.9, "ωB97M(2)": -33.2, "CCSD(T)": -33.1}, "400 °C": {"ωB97M-V": -25.2, "PBE0-D3(BJ)": -25.3, "r²SCAN-D4": -28.3, "ωB97M(2)": -26.0, "CCSD(T)": -26.0}}, "spread_across_methods_in_powers_of_ten": {"100 °C": 5.8, "200 °C": 4.5, "300 °C": 3.7, "400 °C": 3.1}, "°C_at_which_the_ceiling_on_the_forward_rate_reaches_0.01_per_s": {"ωB97M-V": "over 800", "PBE0-D3(BJ)": "over 800", "r²SCAN-D4": "over 800", "ωB97M(2)": "over 800", "CCSD(T)": "over 800"}, "°C_at_which_TiF4 → TiF3 + F_alone_would_split_1%_of_10_Pa_of_its_reactant_at_equilibrium": {"ωB97M-V": "over 800", "PBE0-D3(BJ)": "over 800", "r²SCAN-D4": "over 800", "ωB97M(2)": "over 800", "CCSD(T)": "over 800"}}, "species": [{"species": "TiF4", "spin_in_ωB97M-V": "singlet", "in_PBE0-D3(BJ)": {"ligands": [{"ligand": "F", "count": 4, "distances_Å": {"Ti–F": [1.741]}, "summed_bond_order": 0.9, "intrinsic_charge_e": -0.45}], "centre's_charge_e": {"intrinsic": 1.79, "Bader": 2.48}, "dipole_moment_D": 0.01, "highest_filled_level_eV": -12.5, "orbital_gap_eV": 9.49, "zero_point_energy_kJ_per_mol": 25.0, "entropy_at_298_K_J_per_mol_K": 307, "atoms_Å": "Ti 0.000 0.000 0.000; F 0.630 -1.392 -0.833; F -1.658 0.250 -0.465; F 0.086 -0.263 1.718; F 0.938 1.405 -0.421"}}, {"species": "Ti2F8", "spin_in_ωB97M-V": "singlet", "in_PBE0-D3(BJ)": {"ligands": [{"ligand": "F", "count": 6, "distances_Å": {"Ti–F": [1.734]}, "summed_bond_order": 0.94, "intrinsic_charge_e": -0.42}, {"ligand": "F, bridging", "count": 2, "distances_Å": {"Ti–F": [1.864, 2.161]}, "summed_bond_order": 0.77, "intrinsic_charge_e": -0.53}], "distances_from_the_first_centre_to_the_others_Å": [3.282], "first_centre's_charge_e": {"intrinsic": 1.79, "Bader": 2.5}, "atoms_Å": "Ti 0.000 0.000 0.000; F -1.200 -1.096 0.606; F -0.144 -0.225 -1.713; F 0.685 0.128 2.045; F -0.417 1.675 0.172; Ti 2.477 -0.382 2.120; F 3.689 0.700 1.515; F 2.622 -0.154 3.833; F 1.794 -0.500 0.072; F 2.877 -2.060 1.949"}}, {"species": "TiF3", "spin_in_ωB97M-V": "doublet", "spins_relaxed_in_DFT": ["doublet"], "in_PBE0-D3(BJ)": {"ligands": [{"ligand": "F", "count": 3, "distances_Å": {"Ti–F": [1.77]}, "summed_bond_order": 0.83, "intrinsic_charge_e": -0.52}], "centre's_charge_e": {"intrinsic": 1.55, "Bader": 2.05}, "atoms_Å": "Ti 0.000 0.000 0.000; F 1.388 0.669 -0.872; F 0.095 -1.620 0.707; F -1.483 0.953 0.167"}}, {"species": "F", "spin_in_ωB97M-V": "doublet"}], "relaxed_again_in_plane_waves": {"method": "From the same search, relaxed in rev-vdW-DF2 with the spin held, and with vibrations by finite differences. Its entropy is harmonic, at 1 bar, with softer modes raised to 50 cm⁻¹.", "species": [{"species": "TiF4", "in_rev-vdW-DF2": {"spin": "singlet", "entropy_at_298_K_J_per_mol_K": 309, "wavenumbers_cm⁻¹_(imaginary_as_negative)": "186 186 210 210 210 682 772 773 773"}}, {"species": "Ti2F8", "in_rev-vdW-DF2": {"spin": "singlet", "entropy_at_298_K_J_per_mol_K": 488, "wavenumbers_cm⁻¹_(imaginary_as_negative)": "36 49 70 108 116 136 157 185 206 225 231 241 247 253 279 368 564 590 712 730 751 764 774 786"}}]}, "run_times": ["search over shapes, conformers and spins, with the learned potential OrbMol-v2, 3 runs (4 to 10 atoms): 10 to 87 s each on 4 vCPUs (AMD EPYC).", "rev-vdW-DF2 relaxations and vibrations in plane waves, in the DFT code, 2 runs (5 to 10 atoms): 450 to 2,061 s each on 8 vCPUs (AMD EPYC).", "single points in four functionals in plane waves, in the DFT code, 6 runs (1 to 10 atoms): 43 to 185 s each on 8 vCPUs (AMD EPYC).", "PBE0-D3(BJ) relaxations and vibrations, in the DFT code, 3 runs (1 to 5 atoms): 5 to 219 s each on 4 vCPUs (AMD EPYC).", "single points in four functionals, with PBE0's charges and bond orders, in the DFT code, 3 runs (1 to 5 atoms): 7 to 62 s each on 4 vCPUs (AMD EPYC).", "survey of the ways to fall apart, with the learned potential OrbMol-v2 (5 atoms): 21 s on 4 vCPUs (AMD EPYC).", "CCSD(T) in a triple-zeta basis, and MP2 in a quadruple-zeta one, in the DFT code, 2 runs (4 to 5 atoms): 17 to 57 s each on 8 vCPUs (AMD EPYC).", "PBE0-D3(BJ) relaxations and vibrations, in the DFT code (10 atoms): 538 s on 8 vCPUs (AMD EPYC).", "single points in four functionals, with PBE0's charges and bond orders, in the DFT code (10 atoms): 82 s on 8 vCPUs (AMD EPYC).", "CCSD(T) in a triple-zeta basis, and MP2 in a quadruple-zeta one, in the DFT code (10 atoms): 396 s on 16 vCPUs (AMD EPYC).", "CCSD(T) in a triple-zeta basis, and MP2 in a quadruple-zeta one, in the DFT code (1 atoms): 4 s on 4 vCPUs (AMD EPYC)."]}